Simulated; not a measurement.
{"formula": "V5NiIr4", "space_group": "P4/mmm", "property": "a calculation that gave no result", "of": {"calculation": "the spins' linear response", "settings": {"transition": "Curie", "functional": "r2SCAN"}}, "method": {"name": "the spins' linear response, for the crystal as relaxed in r²SCAN", "program": "dft"}, "notes": ["The remaining notes are on the crystal's structure and ground state.", "r²SCAN can give a metal moments that are too large, or that the real one lacks, and can choose the wrong order."], "caution": "The crystal's structure or ground state is in some doubt; see the notes after the results.", "structure": {"cell": {"a": 2.746, "c": 17.813}, "sites": [["V", "1a", 0, 0, 0], ["V", "2g", 0, 0, 0.2039], ["V", "2g", 0, 0, 0.4064], ["Ni", "1d", 0.5, 0.5, 0.5], ["Ir", "2h", 0.5, 0.5, 0.101], ["Ir", "2h", 0.5, 0.5, 0.3073]], "relaxed_in": "r²SCAN", "starting_structure": "a calculated one from the Alexandria database"}, "ground_state": {"method": "r²SCAN", "program": "dft", "energy_above_hull_meV_per_atom": 88, "magnetic_order": "ferromagnetic", "kind_of_order_is_decided_in_this_method": false}, "notes_on_the_results": {"notes": ["The calculation in r²SCAN gave no ordering temperature. The response couldn't be completed, as happens where a moment dies on the finer mesh or the state is unstable, so there are no values.", "The remaining notes are on the crystal's structure and ground state.", "The magnetic order is undecided, since the lowest states are too close to rank with confidence."]}, "run_times": {"this_calculation": ["r²SCAN single point (10 atoms, 98 k-points, spin-polarised, light settings): 11 s on 4 vCPUs (AMD EPYC).", "r²SCAN single point with exchange couplings, stopped by an error (10 atoms, 648 k-points, spin-polarised): 3.7 min on 16 vCPUs (AMD EPYC).", "Together these used 60 vCPU-minutes."]}}